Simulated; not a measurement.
{"formula": "Na3InS3", "space_group": "C2/c", "property": "effective masses", "method": {"name": "r²SCAN+rVV10 without spin–orbit coupling or phonons, as the bare bands' conductivity masses, averaged over each edge's carriers at 300 K", "program": "Our DFT code and BoltzTraP2 26.3.1", "known_error": "In our tests against HSE06 with spin–orbit coupling, r²SCAN's mean masses were 8% off for the electrons of 12 semiconductors and 13% off for the holes of nine, which were mostly too light."}, "notes": ["A carrier's mass is the harmonic mean over directions.", "The distance to the next band is the least at one k-point, among the states within 0.1 eV of the edge.", "The remaining notes are on the crystal's structure and ground state.", "The gap in r²SCAN+rVV10 is typically 20 to 30% too narrow, by our tests."], "caution": "The crystal's structure or ground state is in some doubt; see the notes after the results.", "values": {"electron_mass_mₑ": 0.32, "electron_masses_by_direction_mₑ": {"at 9° from a": 0.29, "along b": 0.32, "at 9° from the normal to the ab plane": 0.36}, "electron_density_of_states_mass_mₑ": 0.31, "effective_density_of_conduction_states_at_300_K_per_cm3": 4.4e+18, "conduction_bottom_at": "Γ", "distance_to_the_next_conduction_band_eV": 0.97, "hole_mass_mₑ": 2.5, "hole_masses_by_direction_mₑ": {"normal to the bc plane": 1.4, "along c": 3.5, "along b": 5.1}, "hole_density_of_states_mass_mₑ": 2.7, "effective_density_of_valence_states_at_300_K_per_cm3": 1.1e+20, "valence_top_at": "Γ", "distance_to_the_next_valence_band_eV": 0.0}, "structure": {"cell": {"a": 15.806, "b": 13.432, "c": 7.34, "beta": 117.96}, "sites": [["Na", "4e", 0, 0.0635, 0.25], ["Na", "4e", 0, 0.7764, 0.25], ["Na", "8f", 0.0931, 0.4186, 0.046], ["Na", "8f", 0.2028, 0.0665, 0.0911], ["In", "8f", 0.1727, 0.2443, 0.598], ["S", "8f", 0.1061, 0.3895, 0.6836], ["S", "8f", 0.1166, 0.0889, 0.6751], ["S", "8f", 0.1468, 0.2352, 0.2333]], "relaxed_in": "r²SCAN+rVV10", "starting_structure": "a measured one from the Crystallography Open Database"}, "ground_state": {"method": "r²SCAN+rVV10", "program": "our DFT code", "energy_above_hull_meV_per_atom": 17, "magnetic_order": "none"}, "notes_on_the_results": {"notes": ["The remaining notes are on the crystal's structure and ground state.", "Only estimates put some other structures of this formula higher, so one may still be lower. They rest partly on a stored DFT result in ABINIT's r²SCAN, shifted by a fit to the scale of our DFT code's r²SCAN+rVV10, and partly on a structure that a learned potential relaxed, and DFT didn't."]}, "run_times": {"this_property": ["Our DFT code, r²SCAN+rVV10 single point with band energies, 6 runs (28 atoms, 18 k-points): from 18 s (bands at 28 k-points) to 64 s (bands at 320 k-points) on 16 vCPUs (AMD EPYC), summing to 4.2 min.", "BoltzTraP2, band interpolation and Boltzmann transport (28 atoms, 12 bands, 507 irreducible k-points): 16 s on 4 vCPUs (Intel Xeon).", "Together these used 69 vCPU-minutes."]}}